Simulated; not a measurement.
{"formula": "V2Mn3Ru3", "space_group": "R3m", "property": "magnetic ground state among collinear orders", "method": {"name": "r²SCAN", "program": "dft", "known_error": "On metals of V to Ni other than oxides and halides in our tests, it told rightly whether a magnet has a net moment or is an antiferromagnet in 82 of 96, made strong magnets' net moments 14% too large on average, and gave moments to 13 of 22 that have no magnetic order. Its competing phases and elements may have used any of our builds. Put on one zero, their energies agreed within 0.13 meV per atom in nine of ten, but about one magnetic run in fifty ended in another state."}, "notes": ["The moments are spins alone, and a site's is that within a sphere whose radius is about 0.4 of its atom's shortest bond.", "A label such as V1 counts that element's sites, in the structure's order.", "The polarisation is averaged over about 0.1 eV.", "Moments that are too large can reverse the polarisation's sign, as they do in iron.", "In our tests r²SCAN made most magnetic metals' net moments too large, a few by over half. A weak moment can be several times too large, and even a large one may not be real.", "r²SCAN's large moments on Mn made several metals' volumes over 5% too large in our tests."], "caution": "Some of these results are doubtful; see the notes after them.", "values": {"magnetic_order": "ferrimagnetic", "kind_of_order_is_decided_in_this_method": true, "net_moment_μB_per_formula_unit": 6.84, "magnetisation_T": 0.74, "site_moments_μB": {"V1": 0.8, "V2": 1.13, "Mn1": -2.98, "Mn2": 3.69, "Mn3": 3.64, "Ru1": 0.12, "Ru2": 0.06}, "spin_polarisation_at_fermi_level_percent": 39, "list_of_orders": [{"order": "the ground state's order (spins opposed in all of the Mn1–Mn3 pairs at 2.62 Å, all of the Mn1–Mn2 pairs at 2.64 Å and none of the Mn2–Mn3 pairs at 4.22 Å)", "energy_meV_per_magnetic_atom": -97}, {"order": "spins opposed in none of the Mn1–Mn3 pairs at 2.62 Å, all of the Mn1–Mn2 pairs at 2.64 Å and all of the Mn2–Mn3 pairs at 4.22 Å", "energy_meV_per_magnetic_atom": -89}, {"order": "spins opposed in 1/3 of the Mn1–Mn3 pairs at 2.62 Å, none of the Mn1–Mn2 pairs at 2.64 Å and 1/3 of the Mn2–Mn3 pairs at 4.22 Å", "energy_meV_per_magnetic_atom": -67}, {"order": "parallel spins on Mn1, Mn2 and Mn3 with V2 opposed", "energy_meV_per_magnetic_atom": 0}]}, "structure": {"cell": {"a": 4.241, "c": 20.76}, "sites": [["V", "3a", 0, 0, 0], ["V", "3a", 0, 0, 0.5023], ["Mn", "3a", 0, 0, 0.1253], ["Mn", "3a", 0, 0, 0.2511], ["Mn", "3a", 0, 0, 0.7524], ["Ru", "3a", 0, 0, 0.3784], ["Ru", "3a", 0, 0, 0.6281], ["Ru", "3a", 0, 0, 0.8757]], "relaxed_in": "r²SCAN", "starting_structure": "a calculated one from the Alexandria database"}, "ground_state": {"method": "r²SCAN", "program": "dft", "energy_above_hull_meV_per_atom": 39}, "notes_on_the_results": {"notes": ["By their coarse meshes of k-points, the list's energies can be several meV off.", "Spins are opposed in all of the Mn1–Mn3 pairs at 2.58 Å and in all of the Mn1–V1 pairs at 2.60 Å.", "This is the lowest state found from 17 collinear starts. The list's distances and energies, per V or Mn atom, are from rougher runs with fewer k-points, on the structure relaxed from parallel spins. With the two compared states relaxed and with the full k-points, this state lies 106 meV per V or Mn atom below the state whose large Mn spins are parallel. The list leaves out further states, from −65 up."]}}